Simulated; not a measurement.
{"material": "ZrO2 with Gd on 12.5% of the cation sites, Ge on 6.25% of the cation sites and compensating vacancies on 3.12% of the O sites, stress-free", "series": ["Fluorite oxides with 4 Gd on cation sites, 2 Ge on cation sites and 2 anion vacancies, in a cell of 32 formula units, stress-free: the host changes", "ZrO2 with 4 X on cation sites, 2 Ge on cation sites and 2 anion vacancies, in a cell of 32 formula units, stress-free: the element X changes", "ZrO2 with 4 Gd on cation sites, 2 X on cation sites and 2 anion vacancies, in a cell of 32 formula units, stress-free: the element X changes", "ZrO2 with 2n Gd on cation sites, n Ge on cation sites and n anion vacancies, in a cell of 32 formula units, stress-free: the number n changes"], "method": "Plane-wave PAW DFT in our DFT code, with static nuclei, in a neutral periodic cell of 32 formula units, Zr26Gd4Ge2O62. Structures were searched with the learned potential PET-MAD, which also proposed the steps, and relaxed on r²SCAN+rVV10's forces at the k-point (¼, ¼, ¼). Values in r²SCAN, PBEsol and LDA are each relaxed again in that functional, on its own lattice, and HSE06's are single points on the r²SCAN+rVV10 structures. Energies, gaps and charges are taken on four k-points that include Γ, after a search for lower electronic states, which also tries spin in the main method, and in the others if the gap is narrow. A gap is between the last filled and the first empty level there, a defect's included. The smooth cutoff is centred at 570 eV, or 510 eV in HSE06. The cell's edges are free and its angles held, but for the monoclinic phase's own. The polar phase's long axis is a, its polar and spacer layers alternate along b, and its polar axis is c. Space groups are those of the pure oxides. Each phase was tested for a plateau by relaxing its atoms further, towards 0.001 eV/Å, and then its cell if they moved, and any fall of over 0.5 meV per formula unit was kept. The cations are in one fixed quasi-random arrangement. The 4f shell of Gd is held in the core. Coordinations are Hoppe's effective ones, with their weighted bond lengths. PET-MAD tried each compensating vacancy or guest anion on each site in turn, separately in each stress-free phase. With several such vacancies that reaches only a few of their arrangements, so a phase's lowest one may lie several to tens of meV per formula unit under the one that is given. The search for the tetragonal phase leans against forms in which Hf and Zr lose their eighth bond, and of two searches for a sevenfold phase, one that keeps it whole is preferred to one that half collapses. Two cells' levels are lined up by the mean electrostatic potential at their O atoms. There is no vibrational, surface or interface energy.", "known_errors": ["The checks against measurements give mean differences, for r²SCAN+rVV10 unless another method is named. Our marks were set beforehand. A value's is in brackets, and changes between compositions or stresses have to be within 50% of their size, with 80% going the right way.", "The polar phase's lattice constants, against measured ones of HfO2 with Ce, Y or Zr and of ZrO2: 0.6% off on 16 values (mark 1%). This met our marks.", "The HSE06 gap, against a film of Hf0.5Zr0.5O2: 6% too high on 1 value (mark 10%). This met our marks.", "The tetragonal phase's energy over the monoclinic's at 0 K, against the heats of that change in hot HfO2 and ZrO2: 28% too high on 2 values (mark 30%); the change is 98% off. This missed our marks.", "Whether the dopants with which one lab found a high remanent polarisation (Y, La, Sr, Ba, Nd, Sm and Er) favour polar over monoclinic HfO2, at 6.25%, more than those with a low one (Al, Ga, In, Mg, Co and Ni): 42 of 42 pairs go the right way. This met our marks. The order within either group wasn't tested.", "Which way HfO2's phases move with more Y, Sr, Ba, Mg or Ce, against experiment: 5 of 6 go the right way. This met our marks. The wrong one is Mg's.", "Other dopants weren't checked, nor the effects of vacancies or strain.", "VASP's r²SCAN+rVV10 differs by 6% on 23 energies (of 36 meV per formula unit on average).", "In undoped crystals, on 33 energies (of 47 meV per formula unit on average), the differences from the RPA are 6% for r²SCAN+rVV10, 33% for r²SCAN, 13% for PBEsol, 35% for LDA and 50% for HSE06.", "A doped cell's stress-free phases are searched twice, the second time harder. So a lower form may remain.", "Another quasi-random arrangement of the dopants changed 84 energies between phases by 24% on average, and 28 meV per formula unit at most."], "doubts": ["Some of these results are doubtful; see the notes after them."], "energy_over_the_polar_phase_meV_per_formula_unit": {"monoclinic (P2₁/c)": {"r²SCAN+rVV10": 10.5, "r²SCAN": -3.9, "PBEsol": -8.3, "LDA": 7.2, "HSE06": -14.4, "methods_agree_on_the_sign": "no"}, "antipolar orthorhombic (Pbca)": {"r²SCAN+rVV10": 4.8, "r²SCAN": 8.1, "PBEsol": 4.9, "LDA": 3.1, "HSE06": 11.8, "methods_agree_on_the_sign": "yes"}, "tetragonal (P4₂/nmc)": {"r²SCAN+rVV10": -52.8, "r²SCAN": -45.8, "PBEsol": -48.7, "LDA": -65.1, "HSE06": -44.2, "methods_agree_on_the_sign": "yes"}}, "lowest_of_these": {"r²SCAN+rVV10": "tetragonal", "r²SCAN": "tetragonal", "PBEsol": "tetragonal", "LDA": "tetragonal", "HSE06": "tetragonal"}, "r²SCAN+rVV10_over_the_polar_phase_in_two_other_quasi_random_arrangements_searched_once_meV_per_formula_unit": [{"monoclinic": -28.0, "antipolar": -3.9, "tetragonal": -79.1}, "no polar phase was found"], "changes": {"from": "ZrO2, stress-free", "the monoclinic (P2₁/c) phase's energy over the polar phase's, in meV per formula unit": {"r²SCAN+rVV10": 44.7, "r²SCAN": 46.5, "PBEsol": 44.4, "LDA": 46.7, "HSE06": 48.3, "methods_agree_on_the_sign": "yes"}, "the antipolar orthorhombic (Pbca) phase's energy over the polar phase's, in meV per formula unit": {"r²SCAN+rVV10": 18.6, "r²SCAN": 18.1, "PBEsol": 16.1, "LDA": 16.3, "HSE06": 19.2, "methods_agree_on_the_sign": "yes"}, "the tetragonal (P4₂/nmc) phase's energy over the polar phase's, in meV per formula unit": {"r²SCAN+rVV10": -79.6, "r²SCAN": -76.2, "PBEsol": -74.7, "LDA": -75.2, "HSE06": -75.9, "methods_agree_on_the_sign": "yes"}, "the polar phase's gap, in eV": {"r²SCAN+rVV10": -0.16, "r²SCAN": -0.14, "PBEsol": -0.18, "LDA": -0.2, "HSE06": -0.17, "methods_agree_on_the_sign": "yes"}, "the polar phase's last filled and first empty levels, in eV": {"HSE06": [0.06, -0.11]}}, "phases": {"polar orthorhombic (Pca2₁)": {"search": "PET-MAD relaxed 371 starts, of which 71 kept this phase, and r²SCAN+rVV10 refined 17.", "r²SCAN+rVV10": {"a_b_c_A": [5.264, 5.114, 5.138], "volume_per_cation_site_A3": 34.58, "by_element": {"Gd": {"coordination": 6.9, "bond_A": 2.322, "bader_charge_e": 2.22}, "Zr": {"coordination": 6.4, "bond_A": 2.137, "bader_charge_e": 2.68}, "Ge": {"coordination": 4.4, "bond_A": 1.825, "bader_charge_e": 2.47}, "O": {"coordination": 3.1, "bond_A": 2.111, "bader_charge_e": -1.35}}, "mean_anion_shifts_from_fluorite_A": {"tetragonal_along_a": 0.291, "polar_along_c": 0.218, "antipolar_along_c": 0.204}, "rms_shift_from_the_pure_phase_A": 0.27}, "r²SCAN": {"a_b_c_A": [5.284, 5.125, 5.153]}, "PBEsol": {"a_b_c_A": [5.25, 5.103, 5.127]}, "LDA": {"a_b_c_A": [5.198, 5.067, 5.086]}, "gap_eV": {"r²SCAN+rVV10": 4.24, "r²SCAN": 4.26, "PBEsol": 3.69, "LDA": 3.7, "HSE06": 5.35}, "lowest_sites_found": [{"what": "anion vacancy", "bonded_sites": ["Ge", "Zr", "Zr"], "nearest_dopant_A": 2.2, "nearest_vacancy_A": 3.0}, {"what": "anion vacancy", "bonded_sites": ["Ge", "Ge", "Zr"], "nearest_dopant_A": 2.1, "nearest_vacancy_A": 3.0}]}, "monoclinic (P2₁/c)": {"search": "PET-MAD relaxed 187 starts, of which 170 kept this phase, and r²SCAN+rVV10 refined 18.", "r²SCAN+rVV10": {"a_b_c_A": [5.379, 5.2, 5.154], "angles_deg": [90.0, 90.0, 98.0], "volume_per_cation_site_A3": 35.69, "by_element": {"Gd": {"coordination": 6.4, "bond_A": 2.29, "bader_charge_e": 2.2}, "Zr": {"coordination": 6.3, "bond_A": 2.128, "bader_charge_e": 2.67}, "Ge": {"coordination": 5.7, "bond_A": 1.906, "bader_charge_e": 2.55}, "O": {"coordination": 3.2, "bond_A": 2.119, "bader_charge_e": -1.34}}}, "r²SCAN": {"a_b_c_A": [5.396, 5.215, 5.169], "angles_deg": [90.0, 90.0, 98.2]}, "PBEsol": {"a_b_c_A": [5.364, 5.193, 5.158], "angles_deg": [90.0, 90.0, 98.5]}, "LDA": {"a_b_c_A": [5.317, 5.153, 5.117], "angles_deg": [90.0, 90.0, 98.5]}, "gap_eV": {"r²SCAN+rVV10": 3.91, "r²SCAN": 3.95, "PBEsol": 3.44, "LDA": 3.4, "HSE06": 5.03}, "last_filled_and_first_empty_levels'_shifts_from_the_polar_phase_eV": {"HSE06": [-0.08, -0.4]}, "lowest_sites_found": [{"what": "anion vacancy", "bonded_sites": ["Zr", "Zr", "Zr"], "nearest_dopant_A": 3.7, "nearest_vacancy_A": 3.9}, {"what": "anion vacancy", "bonded_sites": ["Gd", "Zr", "Zr"], "nearest_dopant_A": 2.0, "nearest_vacancy_A": 3.9}]}, "antipolar orthorhombic (Pbca)": {"search": "PET-MAD relaxed 219 starts, of which 180 kept this phase, and r²SCAN+rVV10 refined 9.", "r²SCAN+rVV10": {"a_b_c_A": [5.259, 5.1, 5.126], "volume_per_cation_site_A3": 34.37, "by_element": {"Gd": {"coordination": 7.0, "bond_A": 2.317, "bader_charge_e": 2.22}, "Zr": {"coordination": 6.5, "bond_A": 2.141, "bader_charge_e": 2.68}, "Ge": {"coordination": 4.9, "bond_A": 1.858, "bader_charge_e": 2.48}, "O": {"coordination": 3.1, "bond_A": 2.119, "bader_charge_e": -1.35}}}, "r²SCAN": {"a_b_c_A": [5.27, 5.114, 5.14]}, "PBEsol": {"a_b_c_A": [5.247, 5.09, 5.115]}, "LDA": {"a_b_c_A": [5.177, 5.054, 5.085]}, "gap_eV": {"r²SCAN+rVV10": 4.04, "r²SCAN": 4.09, "PBEsol": 3.56, "LDA": 3.66, "HSE06": 5.17}, "last_filled_and_first_empty_levels'_shifts_from_the_polar_phase_eV": {"HSE06": [-0.05, -0.22]}, "lowest_sites_found": [{"what": "anion vacancy", "bonded_sites": ["Ge", "Zr", "Zr"], "nearest_dopant_A": 2.2, "nearest_vacancy_A": 3.0}, {"what": "anion vacancy", "bonded_sites": ["Ge", "Ge", "Zr"], "nearest_dopant_A": 2.0, "nearest_vacancy_A": 3.0}]}, "tetragonal (P4₂/nmc)": {"search": "PET-MAD relaxed 171 starts, of which 171 kept this phase, and r²SCAN+rVV10 refined 18.", "r²SCAN+rVV10": {"a_b_c_A": [5.168, 5.154, 5.11], "volume_per_cation_site_A3": 34.03, "by_element": {"Gd": {"coordination": 7.6, "bond_A": 2.345, "bader_charge_e": 2.22}, "Zr": {"coordination": 6.6, "bond_A": 2.148, "bader_charge_e": 2.69}, "Ge": {"coordination": 4.0, "bond_A": 1.785, "bader_charge_e": 2.49}, "O": {"coordination": 3.1, "bond_A": 2.119, "bader_charge_e": -1.35}}, "rms_shift_from_the_pure_phase_A": 0.28, "share_of_Hf_and_Zr_with_eight_bonds_of_those_that_vacancies_allow": 0.77}, "r²SCAN": {"a_b_c_A": [5.185, 5.167, 5.122]}, "PBEsol": {"a_b_c_A": [5.151, 5.14, 5.097]}, "LDA": {"a_b_c_A": [5.102, 5.096, 5.056]}, "gap_eV": {"r²SCAN+rVV10": 4.3, "r²SCAN": 4.3, "PBEsol": 3.82, "LDA": 3.83, "HSE06": 5.44}, "last_filled_and_first_empty_levels'_shifts_from_the_polar_phase_eV": {"HSE06": [0.02, 0.11]}, "lowest_sites_found": [{"what": "anion vacancy", "bonded_sites": ["Ge", "Zr", "Zr", "Zr"], "nearest_dopant_A": 2.4, "nearest_vacancy_A": 5.7}, {"what": "anion vacancy", "bonded_sites": ["Zr", "Zr", "Zr", "Zr"], "nearest_dopant_A": 4.0, "nearest_vacancy_A": 5.7}]}, "non-polar orthorhombic (Pbcn)": {"search": "PET-MAD relaxed 387 starts, of which 0 kept this phase, and r²SCAN+rVV10 refined 2.", "not_found": "In r²SCAN+rVV10 it relaxed to a structure nearer to the tetragonal phase. It ended 0.33 Å rms from the pure tetragonal phase, with 2 atoms over 0.7 Å from its sites, and 17% of the way to the antipolar phase. That end lies at -8.4 meV per formula unit from the polar phase."}}, "r²SCAN+rVV10_structure_of_the_polar_phase": {"cell_A": [[10.527, 0.0, 0.0], [0.0, 10.228, 0.0], [0.0, 0.0, 10.277]], "fractional_positions": {"Gd": "0.0102 0.0033 0.0022; 0.5046 0.4936 0.5023; 0.4919 0.7447 0.7518; 0.7427 0.5003 0.2472", "Zr": "0.0142 0.0054 0.4996; 0.0026 0.2431 0.2469; 0.9933 0.2423 0.7383; 0.9999 0.5080 0.9918; 0.9914 0.5114 0.5120; 0.9817 0.7451 0.2567; 0.9821 0.7498 0.7521; 0.2367 0.0018 0.2570; 0.2363 0.0036 0.7556; 0.2563 0.2450 0.9966; 0.2749 0.2216 0.5089; 0.2342 0.5127 0.7436; 0.2664 0.7390 0.9961; 0.2625 0.7402 0.5034; 0.5191 0.0108 0.0049; 0.5153 0.0014 0.4952; 0.4869 0.2428 0.7576; 0.5147 0.5052 0.9986; 0.4865 0.7380 0.2485; 0.7380 0.0119 0.2450; 0.7333 0.0119 0.7438; 0.7768 0.2420 0.9957; 0.7687 0.2424 0.4951; 0.7417 0.5021 0.7541; 0.7594 0.7419 0.9984; 0.7536 0.7450 0.5012", "Ge": "0.2308 0.5467 0.2416; 0.4931 0.2467 0.2582", "O": "0.1475 0.1411 0.1301; 0.1212 0.1487 0.3833; 0.1410 0.1321 0.6269; 0.1211 0.1538 0.8722; 0.1761 0.3874 0.2021; 0.0963 0.3898 0.6361; 0.1680 0.4041 0.9202; 0.1338 0.6429 0.1290; 0.1104 0.6094 0.3711; 0.1246 0.6419 0.6227; 0.1125 0.6394 0.8719; 0.0699 0.9071 0.1946; 0.1731 0.8980 0.4254; 0.0638 0.9106 0.6767; 0.1806 0.8951 0.9163; 0.3971 0.1513 0.1472; 0.3573 0.0780 0.3967; 0.3894 0.1117 0.6345; 0.3632 0.1023 0.8906; 0.4005 0.3263 0.3828; 0.3383 0.3540 0.6524; 0.4192 0.3440 0.9254; 0.3741 0.5913 0.1294; 0.3450 0.6050 0.3631; 0.3669 0.6093 0.6257; 0.3621 0.6001 0.8798; 0.3176 0.8426 0.1774; 0.4336 0.8289 0.4304; 0.3132 0.8526 0.6655; 0.4286 0.8423 0.9459; 0.6532 0.1324 0.1088; 0.5997 0.1458 0.3536; 0.6403 0.1490 0.6134; 0.6145 0.1420 0.8693; 0.5586 0.3812 0.1731; 0.6758 0.3886 0.4202; 0.5848 0.3966 0.6954; 0.6807 0.4034 0.9396; 0.6220 0.6415 0.1222; 0.6119 0.6494 0.3744; 0.6440 0.6314 0.6265; 0.6234 0.6305 0.8803; 0.5665 0.9098 0.1791; 0.6824 0.9179 0.4222; 0.5733 0.9213 0.6661; 0.6724 0.9056 0.9178; 0.8868 0.1247 0.1337; 0.8707 0.1153 0.3724; 0.8896 0.1125 0.6229; 0.8639 0.1194 0.8671; 0.8947 0.3700 0.1232; 0.9388 0.3617 0.3909; 0.8456 0.3645 0.6345; 0.9199 0.3647 0.8755; 0.8913 0.6246 0.1222; 0.8612 0.6189 0.3857; 0.8823 0.6156 0.6350; 0.8636 0.6063 0.8808; 0.8204 0.8517 0.1690; 0.9261 0.8465 0.4273; 0.8154 0.8488 0.6714; 0.9164 0.8363 0.9159"}}, "notes_on_the_results": {"doubts": ["The cell that is listed as the polar phase is strongly distorted, and lies 28% of the way to the tetragonal phase. The other energies count from it."]}, "run_times": ["one phase's search with PET-MAD, and its r²SCAN+rVV10 relaxations in our DFT code, 20 runs (94 atoms): 1,292 to 8,911 s each on 4 vCPUs (AMD EPYC).", "tighter r²SCAN+rVV10 relaxations of the phases in our DFT code, 10 runs (94 atoms): 59 to 174 s each on 8 vCPUs (AMD EPYC, Intel Xeon).", "r²SCAN+rVV10 single points in our DFT code, with a search for lower electronic states and Bader charges (94 atoms): 318 s on 16 vCPUs (AMD EPYC).", "the phases, bands and saddle relaxed again in r²SCAN, in our DFT code, with steps from PET-MAD (94 atoms): 205 s on 8 vCPUs (Intel Xeon).", "tighter r²SCAN relaxations of the phases in our DFT code (94 atoms): 245 s on 8 vCPUs (Intel Xeon).", "r²SCAN single points in our DFT code, with a search for lower electronic states (94 atoms): 393 s on 8 vCPUs (Intel Xeon).", "the phases, bands and saddle relaxed again in PBEsol, in our DFT code, with steps from PET-MAD (94 atoms): 155 s on 8 vCPUs (AMD EPYC).", "tighter PBEsol relaxations of the phases in our DFT code (94 atoms): 318 s on 8 vCPUs (Intel Xeon).", "PBEsol single points in our DFT code, with a search for lower electronic states (94 atoms): 240 s on 8 vCPUs (Intel Xeon).", "the phases, bands and saddle relaxed again in LDA, in our DFT code, with steps from PET-MAD (94 atoms): 424 s on 8 vCPUs (Intel Xeon).", "tighter LDA relaxations of the phases in our DFT code (94 atoms): 191 s on 8 vCPUs (Intel Xeon).", "LDA single points in our DFT code, with a search for lower electronic states (94 atoms): 336 s on 8 vCPUs (Intel Xeon).", "HSE06 single points in our DFT code, with a search for lower electronic states (94 atoms): 1,399 s on 16 vCPUs (Intel Xeon).", "r²SCAN+rVV10 single points in our DFT code, with a search for lower electronic states (94 atoms): 356 s on 8 vCPUs (Intel Xeon)."]}